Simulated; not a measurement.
{"formula": "VPtGa", "space_group": "P2_1/m", "property": "Bader charges", "method": {"name": "r²SCAN, with Bader's analysis of the density", "program": "our DFT code", "known_error": "In our tests on over 100 crystals, our DFT code's and VASP's mean charges of an element differed by 0.01 e in the median, and by about 0.3 e at most, in perchlorates, where our DFT code's match a calculation with all the electrons."}, "notes": ["A Bader charge is not an oxidation state: in a salt it's usually smaller, and in an alloy it also counts how the atoms share the space.", "Our own script averages the atoms' charges, and gives any maximum of the density on a bond between two like atoms of a non-metal or metalloid to those atoms.", "Electrons between the atoms, as in an electride, count as an atom's unless the density has a maximum there.", "The values leave out spin–orbit coupling."], "caution": "The crystal's structure or ground state is in some doubt; see the notes after the results.", "values": {"mean_charges_e": {"V": 0.87, "Pt": -1.22, "Ga": 0.35}, "mean_basin_volumes_Å3": {"V": 10.8, "Pt": 20.4, "Ga": 12.6}}, "structure": {"cell": {"a": 3.805, "b": 3.595, "c": 6.52, "beta": 100.7}, "sites": [["V", "2e", 0.248, 0.25, 0.0039], ["Pt", "2e", 0.6555, 0.25, 0.6763], ["Ga", "2e", 0.8517, 0.25, 0.3182]], "relaxed_in": "r²SCAN", "starting_structure": "a calculated one from the Alexandria database"}, "ground_state": {"method": "r²SCAN", "program": "our DFT code", "energy_above_hull_meV_per_atom": 59, "magnetic_order": "antiferromagnetic"}, "notes_on_the_results": {"notes": ["The remaining notes are on the crystal's structure and ground state.", "The crystal lies 59 meV per atom above another structure of this formula, one built by analogy with a form of MnPtGa, in space group P6_3/mmc.", "Only some starts reach its moments, and DFT often gives such a metal moments that the real one lacks, so this one's may not be real."]}, "run_times": {"this_property": ["Our DFT code, r²SCAN single point with Bader charges (12 atoms, 528 k-points, spin-polarised): 42 s on 16 vCPUs (AMD EPYC)."]}}